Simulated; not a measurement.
{"formula": "Cu2V2O7", "space_group": "C2/c", "property": "core-level shift in X-ray photoemission", "of": {"line": "O 1s", "reference": "IrO₂, in space group 136"}, "method": {"name": "r²SCAN without spin–orbit coupling, with a core electron taken out of one atom in a supercell of 88 atoms, and the valence electrons relaxed (ΔSCF). Our own script subtracts the reference crystal's result", "program": "VASP 6.6.1, with our DFT code and pydefect 0.10.1 for a charged supercell's images", "known_error": "Our only tests on magnets were ten lines of Fe, Co, Ni, NiO, Co₃Sn₂S₂, CuBi₂O₄ and VN (to which r²SCAN gives moments), of which divalent Cu's lay 1.5 eV below the measured one, and the others from 0.7 below to 0.4 above, while in ionic oxides without moments most lines were about 1 eV too high."}, "notes": ["The spins were started in the crystal's antiferromagnetic order. The reference, IrO₂, is calculated with no moments allowed, so any shift includes what the moments themselves do.", "The hole leaves the supercell charged. The screening part includes a correction of +0.40 eV for its periodic images, with the electrons' permittivity of 4.1 to 5.5 that our DFT code gives in PBEsol+U.", "Counted from the valence band's top, as the known error's measurements of such crystals are too, a shift tells as much of that top as of the atom's charge. Counted from the Fermi level, as most spectra are, the line would lie higher by up to that top's real distance from the conduction band. The top is r²SCAN's, whose error differs between kinds of state, so a small shift between two crystals with unlike tops may be the functional's.", "The sites of O are numbered as the structure lists them, and a value without a site is the mean over its atoms.", "A positive shift is a higher binding energy than the reference's. The initial-state part is from the level's depth in the ground state, and the screening part is positive where the hole is screened less well than in the reference. Satellites, vibrations and surfaces are left out.", "The level's depth is from the crystal's own cell, and the screening part from two runs of the supercell with the same settings, with the hole and without. There the hole's atom is a species of its own, and the others may have softer PAW files.", "The reference was calculated at its measured structure.", "The remaining notes are on the crystal's structure and ground state.", "r²SCAN can choose the wrong magnetic order, or give one to a crystal that really has none."], "caution": "The crystal's structure or ground state is in some doubt; see the notes after the results.", "structure": {"cell": {"a": 7.75, "b": 7.95, "c": 10.088, "beta": 109.86}, "sites": [["Cu", "8f", 0.1889, 0.0714, 0.4855], ["V", "8f", 0.221, 0.2797, 0.7861], ["O", "4e", 0, 0.6304, 0.25], ["O", "8f", 0.1237, 0.0903, 0.1023], ["O", "8f", 0.2256, 0.0951, 0.8628], ["O", "8f", 0.2395, 0.2511, 0.3731]], "relaxed_in": "r²SCAN", "starting_structure": "a measured one from the Crystallography Open Database"}, "values": {"binding_energy_from_the_valence_band_top_eV": 528.64, "binding_energy_shift_eV": -1.36, "initial_state_part_eV": -2.35, "screening_part_eV": 0.99, "binding_energy_from_the_valence_band_top_by_site_eV": {"O1": 528.86, "O2": 528.5, "O3": 528.56, "O4": 528.73}, "binding_energy_shift_by_site_eV": {"O1": -1.14, "O2": -1.5, "O3": -1.44, "O4": -1.27}, "initial_state_part_by_site_eV": {"O1": -2.18, "O2": -2.49, "O3": -2.41, "O4": -2.25}, "screening_part_by_site_eV": {"O1": 1.05, "O2": 0.99, "O3": 0.97, "O4": 0.97}, "counted_from": "the valence band's top", "reference_counted_from": "the Fermi level"}, "ground_state": {"method": "r²SCAN", "program": "our DFT code", "energy_above_hull_meV_per_atom": 0, "magnetic_order": "antiferromagnetic"}, "notes_on_the_results": {"notes": ["The remaining notes are on the crystal's structure and ground state.", "Without a U, the gap in r²SCAN of a compound with moments on an open d shell can be several times too narrow."]}, "run_times": {"this_property": ["Our DFT code, PBEsol+U DFPT permittivity and Born charges with their ground state (22 atoms, 72 k-points, further k-points of its own for the field's response, spin-polarised): 88 s on 16 vCPUs (AMD EPYC).", "pydefect, image-charge correction: 2 s on 4 vCPUs (AMD EPYC).", "Its runs, timed or not, include those on its reference."]}}